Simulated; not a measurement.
{"formula": "SrRuO3", "space_group": "P6_3/mmc", "property": "magnetic moments under pressure", "method": {"name": "r²SCAN, from cells of slightly less and more volume with the shape and atoms relaxed, at 0 K", "program": "dft", "known_error": "In our tests of r²SCAN on three strongly magnetic metals, the net moment's fall with pressure was within 12% of the measured one in two of them, but three times too small in YFe₂, and in 29 crystals whose d ln m/d ln V was 1 or more, another meta-GGA found no magnetic order in half, and typically differed by a factor of two in the rest."}, "notes": ["The remaining notes are on the crystal's structure and ground state.", "Without a U, r²SCAN can turn an insulating oxide or halide with moments into a metal.", "r²SCAN can give a metal moments that are too large, or that the real one lacks, and can choose the wrong order."], "caution": "The crystal's structure or ground state is in some doubt; see the notes after the results.", "structure": {"cell": {"a": 5.584, "c": 9.354}, "sites": [["Sr", "2a", 0, 0, 0], ["Sr", "2c", "1/3", "2/3", 0.25], ["Ru", "4f", "1/3", "2/3", 0.6188], ["O", "6g", 0.5, 0, 0], ["O", "6h", 0.8295, 0.659, 0.25]], "relaxed_in": "r²SCAN", "starting_structure": "a calculated one from the Open Quantum Materials Database"}, "values": {"log_moment_slope_with_log_volume": 2.02, "hydrostatic_bulk_modulus_GPa": 133}, "measured": ["Measured on SrRuO3 (Pnma): bulk modulus 171.5 GPa (polycrystal, speeds of sound).", "Measured on SrRuO3 (orthorhombic perovskite, Pnma): bulk modulus 192 GPa (powder, 300 K, high-pressure XRD equation of state)."], "ground_state": {"method": "r²SCAN", "program": "dft", "energy_above_hull_meV_per_atom": 44, "magnetic_order": "antiferromagnetic"}, "notes_on_the_results": {"notes": ["With 2% less and more volume (steps of 0.02 in ln V), and the shape and atoms relaxed, in the same magnetic order, the pressure changes by +2.83 and −2.50 GPa, which is a bulk modulus of 133 GPa. Each 1% of volume changes a by 0.35% and c by 0.29%.", "The integral of the spin density's size, which is 0.28 μB per atom, changes by −3.55% when squeezed and by +4.55% when stretched, so d ln m/d ln V is 2.02.", "The remaining notes are on the crystal's structure and ground state.", "The crystal lies 44 meV per atom above another structure of this formula, one from the Materials Project in space group Pnma.", "The ground state leaves out spin–orbit coupling, which is strong on Ru, and can change or remove the moments, and with them the order and any gap."]}, "run_times": {"this_property": ["r²SCAN relaxation in a fixed cell, 5 runs (20 atoms, 486 k-points, spin-polarised): from 32 s (2 steps) to 47 s (4 steps) on 16 vCPUs (AMD EPYC), summing to 3.4 min."]}}